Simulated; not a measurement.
{"property": "binding energies and charge levels of a defect pair", "host": "zinc-blende GaAs", "formula": "GaAs", "space_group": "F-43m", "defect": "Ga on a site of As next to Zn on a site of Ga", "symbol": "Ga_As–Zn_Ga", "method": "The defects' values and the gaps are calculated by DFT, and not measured. The main ones are the hybrid HSE06's, with r²SCAN's beside them where those were obtained. The program is the DFT code, a plane-wave PAW code, at 420 eV, with one mean-value k-point in each supercell. In every functional the cell is held at r²SCAN's lattice, and the host's sites and the distances between them are r²SCAN's. At each charge r²SCAN relaxed many starts in the small cell (sites, bonds made or broken, spins and random moves), and the best of those in the main cell. HSE06 then relaxed the best few at the charges that might be stable, with further starts where a carrier might settle on one atom. In the main cell the lowest states' energies add r²SCAN's change from that k-point to a 2×2×2 mesh. Charged cells have Kumagai and Oba's correction (Phys. Rev. B 89, 195205), by our own code, with the static permittivity. Band edges are the perfect crystal's in the same functional, a hybrid's from a coarse mesh plus r²SCAN's change to a fine one, and they aren't shifted to the measured gap. As a check of the size, r²SCAN's lowest structures were relaxed again in the large cell. There is no spin–orbit coupling, dispersion term or vibrational energy. Each run's spin is collinear and fixed. Open shells with no net spin were tried only on dangling bonds in a covalent crystal, or where some moments had turned over by themselves. Holes on separate anions were mostly tried only with parallel spins, so their net spin is undecided.", "known_error": "Against 60 measured levels of pairs, most of them in Si and none a deep one in an oxide, this method's HSE06 missed by 0.09 eV on average and by at most 0.42, so close levels or spins may be in the wrong order, and 14 of the 60 came out metastable or at or beyond a band's edge. Against 18 measured binding energies HSE06 missed by 0.21 eV on average and by at most 0.74, nearly always binding too strongly. Other functionals' values weren't checked against measurements. Levels in wide-gap oxides and nitrides are probably less sure, since they move with the share of exact exchange. The large cell moved about 95% of r²SCAN's levels and bindings by 0.09 eV or less, though it tends to move a layered host's further. Searching 61 defects again, with three times the random moves, found a lower state in HSE06 for 5 of them, by 0.2 to 0.5 eV, and at 7 of 183 stable charges.", "definitions": "The two parts are nearest neighbours of their kinds of site, and an interstitial lies beside its partner or on an atom beside it. A binding energy is the separate parts' energy less the pair's, so it's positive where they attract. At a fixed charge the parts share it in the cheapest way that their counted states allow, which may leave a hole (h⁺) or an electron (e⁻) to the crystal. At a given Fermi level each has its own stable charge, and electrons come and go at that level. A neutral defect is the lowest of its neutral state and its charged ones with their carriers given to the crystal, at the band's edge or self-trapped. Each charge has the lowest sites, shape and spin that were found for it, so a level may join states on unlike sites. Levels are thermodynamic. Stable charges, structures and unlabelled values are HSE06's. A level at or just beyond an edge is of a localised state, and may lie inside the real gap, above all where HSE06's is too narrow. Another functional's values are for the same charges, from its own valence band, and may lie outside its own gap. They're left out where no such state was obtained in it, or its lowest isn't counted. A state isn't counted if a carrier has over 30% of its weight spread on the far half of the atoms, so shallow, hydrogen-like levels are missing, and such a donor or acceptor shows as charged across the gap. Nor is one in which the host breaks down at an extreme charge, by joining its anions with more holes than the parts bring or by further atoms leaving their sites, though most that have a milder charge's shape do count, as do most pairs with v_O at +2. Such states weren't searched in full. A state's energy is its cell's less the perfect cell's, with its electrons exchanged at the valence band's top and no reservoir for its atoms. Its nearest atoms are in Å from its middle. An atom's moment is the spin in its share of the cell, which can be a neighbour's dangling bond's. A small v is a vacancy.", "notes_with_values_in_HSE06_unless_they_name_another_method": ["Some of these results are doubtful; see the notes after them."], "band_gap_eV": {"HSE06": 1.35, "r2SCAN": 0.96}, "binding_energies": {"at_fixed_charge": [{"reaction": "Ga_As(+1) + Zn_Ga(-1) + h⁺ → Ga_As–Zn_Ga(+1)", "binding_eV": {"HSE06": 0.82}}, {"reaction": "Ga_As(+1) + Zn_Ga(-1) → Ga_As–Zn_Ga(0)", "binding_eV": {"HSE06": 0.74, "r2SCAN": 0.63, "r2SCAN_in_the_large_cell": 0.6}}, {"reaction": "Ga_As(0) + Zn_Ga(-1) → Ga_As–Zn_Ga(-1)", "binding_eV": {"HSE06": 0.62, "r2SCAN": 0.45, "r2SCAN_in_the_large_cell": 0.48}}, {"reaction": "Ga_As(-1) + Zn_Ga(-1) → Ga_As–Zn_Ga(-2)", "binding_eV": {"HSE06": -0.22, "r2SCAN": -0.25, "r2SCAN_in_the_large_cell": -0.26}}], "by_fermi_level_in_HSE06": [{"fermi_level": "the valence band's top", "reaction": "Ga_As(+1) + Zn_Ga(-1) → Ga_As–Zn_Ga(+1) + e⁻", "binding_eV": {"HSE06": 0.82}}, {"fermi_level": "mid-gap", "reaction": "Ga_As(-1) + Zn_Ga(-1) → Ga_As–Zn_Ga(-1) + e⁻", "binding_eV": {"HSE06": 0.38}}, {"fermi_level": "the conduction band's bottom", "reaction": "Ga_As(-2) + Zn_Ga(-1) → Ga_As–Zn_Ga(-2) + e⁻", "binding_eV": {"HSE06": -0.86}}], "between_neutral_defects_in_HSE06": {"binding_eV": {"HSE06": 0.93}, "with_their_carriers_in_the_crystal": ["Zn_Ga(-1)"]}}, "stable_charges_in_HSE06": [1, 0, -1, -2], "charge_transition_levels": [{"transition": "(+1/0)", "above_valence_band_eV": {"HSE06": 0.08, "r2SCAN": -0.04, "r2SCAN_in_the_large_cell": -0.01}, "below_conduction_band_in_HSE06_eV": 1.27}, {"transition": "(0/-1)", "above_valence_band_eV": {"HSE06": 0.31, "r2SCAN": 0.18, "r2SCAN_in_the_large_cell": 0.16}, "below_conduction_band_in_HSE06_eV": 1.03}, {"transition": "(-1/-2)", "above_valence_band_eV": {"HSE06": 1.28, "r2SCAN": 0.97, "r2SCAN_in_the_large_cell": 0.97}, "below_conduction_band_in_HSE06_eV": 0.07}], "parts_alone": {"Ga_As": {"stable_charges_in_HSE06": [1, 0, -1, -2], "charge_transition_levels": [{"transition": "(+1/0)", "above_valence_band_eV": {"HSE06": 0.2, "r2SCAN": 0.0, "r2SCAN_in_the_large_cell": 0.04}, "below_conduction_band_in_HSE06_eV": 1.15}, {"transition": "(0/-1)", "above_valence_band_eV": {"HSE06": 0.44, "r2SCAN": 0.26, "r2SCAN_in_the_large_cell": 0.23}, "below_conduction_band_in_HSE06_eV": 0.91}, {"transition": "(-1/-2)", "above_valence_band_eV": {"HSE06": 0.71, "r2SCAN": 0.53, "r2SCAN_in_the_large_cell": 0.54}, "below_conduction_band_in_HSE06_eV": 0.63}]}, "Zn_Ga": {"stable_charges_in_HSE06": [-1], "charge_transition_levels": []}}, "states": [{"method": "HSE06, with r²SCAN's change to the finer mesh in its energy", "charge": 2, "stable_for_fermi_levels_eV": null, "net_spin_μB": 1, "structure": "One Ga lies 0.94 Å from a 4-fold site of As, with 2 Ga at 2.57 to 2.58 Å, 1 Zn at 2.71 Å and 1 As at 3.11 Å. One Zn lies 0.52 Å from a 4-fold site of Ga, with 3 As at 2.37 to 2.43 Å and 1 Ga at 2.71 Å. Those two atoms are 2.71 Å apart. Its largest moments, in μB, are 0.23 on Ga, 0.12 on Ga and 0.12 on Ga.", "energy_eV": {"HSE06": 1541.414}, "of_which_Kumagai_Oba_correction_eV": 0.276}, {"method": "HSE06, with r²SCAN's change to the finer mesh in its energy", "charge": 1, "stable_for_fermi_levels_eV": [0.0, 0.08], "net_spin_μB": 2, "structure": "One Ga lies 0.32 Å from a 4-fold site of As, with 3 Ga at 2.54 to 2.57 Å and 1 Zn at 3.17 Å. One Zn lies 0.40 Å from a 4-fold site of Ga, with 3 As at 2.39 Å. Those two atoms are 3.17 Å apart. Its largest moments, in μB, are 0.50 on Ga, 0.19 on Ga, 0.16 on Ga and 0.16 on Ga.", "energy_eV": {"HSE06": 1541.17}, "of_which_Kumagai_Oba_correction_eV": 0.053, "nearest_atoms": ["Ga 0.91 -0.91 -0.92", "Zn -0.91 0.91 0.92", "As -2.10 2.10 -0.78", "As -2.10 -0.79 2.10", "As 0.79 2.10 2.10", "Ga -0.83 -2.24 -2.21", "Ga 2.24 0.83 -2.21", "Ga 2.24 -2.24 0.84"], "next_state_found": {"method": "HSE06, with r²SCAN's change to the finer mesh in its energy", "higher_by_eV": {"HSE06": 0.02}, "net_spin_μB": 0, "structure": "One Ga lies 0.42 Å from a 4-fold site of As, with 2 Ga at 2.43 Å and 1 Zn at 2.95 Å. One Zn lies 0.40 Å from a 4-fold site of Ga, with 3 As at 2.38 to 2.40 Å and 1 Ga at 2.95 Å. Those two atoms are 2.95 Å apart."}}, {"method": "HSE06, with r²SCAN's change to the finer mesh in its energy", "charge": 0, "stable_for_fermi_levels_eV": [0.08, 0.31], "net_spin_μB": 1, "structure": "One Ga lies on a 4-fold site of As, with 3 Ga at 2.40 to 2.50 Å. One Zn lies 0.39 Å from a 4-fold site of Ga, with 3 As at 2.39 Å. Those two atoms are 3.13 Å apart. Its largest moments, in μB, are 0.23 on Ga, 0.14 on Ga and 0.12 on Ga.", "energy_eV": {"HSE06": 1541.251}, "of_which_Kumagai_Oba_correction_eV": 0, "nearest_atoms": ["Ga 0.92 -0.91 -0.88", "Zn -0.92 0.91 0.88", "As -2.10 2.10 -0.82", "As 0.80 2.09 2.07", "As -2.09 -0.80 2.07", "Ga 2.14 -2.15 0.77", "Ga 2.11 0.79 -2.24", "Ga -0.79 -2.12 -2.24"], "next_state_found": {"method": "HSE06", "higher_by_eV": {"HSE06": 0.49}, "net_spin_μB": 3, "structure": "One Ga lies on a 4-fold site of As, with 1 Zn at 2.55 Å and 3 Ga at 2.56 Å. One Zn lies on a 4-fold site of Ga, with 3 As at 2.42 Å and 1 Ga at 2.55 Å. Those two atoms are 2.55 Å apart. Its largest moments, in μB, are 0.84 on Ga, 0.23 on Ga, 0.23 on Ga, 0.23 on Ga and 0.20 on Zn."}}, {"method": "HSE06, with r²SCAN's change to the finer mesh in its energy", "charge": -1, "stable_for_fermi_levels_eV": [0.31, 1.28], "net_spin_μB": 0, "structure": "One Ga lies on a 4-fold site of As, with 3 Ga at 2.39 Å. One Zn lies 0.38 Å from a 4-fold site of Ga, with 3 As at 2.39 to 2.40 Å. Those two atoms are 3.10 Å apart.", "energy_eV": {"HSE06": 1541.564}, "of_which_Kumagai_Oba_correction_eV": 0.106, "nearest_atoms": ["Ga 0.90 0.89 0.90", "Zn -0.90 -0.89 -0.90", "As -2.08 0.81 -2.08", "Ga -0.77 2.10 2.12", "Ga 2.12 2.10 -0.77", "Ga 2.13 -0.75 2.13", "As 0.82 -2.08 -2.08", "As -2.08 -2.08 0.82"], "next_state_found": {"method": "HSE06", "higher_by_eV": {"HSE06": 0.57}, "net_spin_μB": 2, "structure": "One Ga lies on a 4-fold site of As, with 3 Ga at 2.39 to 2.51 Å and 1 Zn at 2.55 Å. One Zn lies on a 4-fold site of Ga, with 3 As at 2.42 to 2.43 Å and 1 Ga at 2.55 Å. Those two atoms are 2.55 Å apart. Its largest moments, in μB, are 0.57 on Ga, 0.21 on Zn, 0.20 on Ga and 0.16 on Ga."}}, {"method": "HSE06, with r²SCAN's change to the finer mesh in its energy", "charge": -2, "stable_for_fermi_levels_eV": [1.28, 1.35], "net_spin_μB": 1, "structure": "One Ga lies on a 4-fold site of As, with 3 Ga at 2.38 to 2.39 Å and 1 Zn at 2.55 Å. One Zn lies on a 4-fold site of Ga, with 3 As at 2.43 Å and 1 Ga at 2.55 Å. Those two atoms are 2.55 Å apart. Its largest moments, in μB, are 0.33 on Ga and 0.22 on Zn.", "energy_eV": {"HSE06": 1542.841}, "of_which_Kumagai_Oba_correction_eV": 0.388, "nearest_atoms": ["Ga 0.73 0.74 0.73", "Zn -0.73 -0.74 -0.73", "Ga -0.71 2.07 2.08", "Ga 2.08 2.07 -0.71", "Ga 2.08 -0.70 2.08", "As -2.10 0.75 -2.10", "As 0.75 -2.10 -2.10", "As -2.10 -2.10 0.75"]}, {"method": "HSE06, with r²SCAN's change to the finer mesh in its energy", "charge": -3, "stable_for_fermi_levels_eV": null, "net_spin_μB": 0, "structure": "One Ga lies on a 4-fold site of As, with 1 Zn at 2.35 Å and 3 Ga at 2.36 Å. One Zn lies on a 4-fold site of Ga, with 1 Ga at 2.35 Å and 3 As at 2.45 Å. Those two atoms are 2.35 Å apart.", "energy_eV": {"HSE06": 1544.475}, "of_which_Kumagai_Oba_correction_eV": 0.835}], "search": {"charges_tried": [-5, -4, -3, -2, -1, 0, 1, 2, 3], "r2SCAN_relaxations_in_the_small_cell": 361, "r2SCAN_relaxations_in_the_main_cell": 40, "HSE06_relaxations": 20}, "host_crystal": {"lattice": "relaxed in r²SCAN", "primitive_cell_Å": ["2.8335 -2.8335 0.0000", "-2.8335 0.0000 -2.8333", "2.8335 2.8335 0.0000"], "atoms_Å": ["Ga 0.0000 0.0000 0.0000", "As 1.4167 -1.4167 -1.4167"], "static_permittivity_in_r2SCAN_xx_yy_zz": [13.6, 13.6, 13.6], "supercells": {"small": {"atoms": 64, "nearest_image_Å": 11.3}, "main": {"atoms": 216, "nearest_image_Å": 17.0, "matrix": [[3, 6, 3], [3, 0, 3], [3, 0, -3]], "k_point": [0.23, -0.23, -0.25]}, "large": {"atoms": 440, "nearest_image_Å": 23.7}}}, "notes_on_the_results": {"notes_with_values_in_HSE06_unless_they_name_another_method": ["Ga_As–Zn_Ga(+1) has another spin within 0.1 eV, so its spin is undecided.", "Ga_As(+1) has another spin within 0.1 eV, so its spin is undecided.", "Ga_As(0) has another spin within 0.1 eV, so its spin is undecided."]}, "run_times": ["search of many r²SCAN relaxations, four at a time, in the small cell, 13 runs (64 atoms): 637 to 2,534 s each on 16 vCPUs (AMD EPYC).", "r²SCAN relaxation, in the main cell: 72 s on 32 vCPUs (AMD EPYC).", "r²SCAN relaxation, in the main cell, 41 runs: 7 to 19 s each on one H100.", "HSE06 band edges, in the primitive cell (2 atoms): 15 s on 32 vCPUs (AMD EPYC).", "r²SCAN band edges, in the primitive cell, 2 runs (2 atoms): 6 to 25 s each on 32 vCPUs (AMD EPYC).", "HSE06 relaxation, in the main cell, 21 runs: 16 to 151 s each on one H100.", "r²SCAN single point, in the main cell on 2×2×2 k-points: 273 s on 32 vCPUs (AMD EPYC).", "r²SCAN single point, in the main cell on 2×2×2 k-points, 20 runs: 11 to 22 s each on one H100.", "r²SCAN single point, in the main cell, 9 runs: 5 to 9 s each on one H100.", "r²SCAN relaxation, in the large cell, 6 runs: 14 to 54 s each on one H100."]}